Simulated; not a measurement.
{"formula": "TiVMoRh", "space_group": "P4mm", "property": "relaxed structure and formation energy", "method": {"name": "r²SCAN", "program": "dft", "known_error": "On alloys and other crystals with few anions or none in our tests, it missed measured formation enthalpies by 0.05 eV per atom and volumes by 1.5% on average. Its competing phases and elements may have used any of our builds. Put on one zero, their energies agreed within 0.13 meV per atom in nine of ten, but about one magnetic run in fifty ended in another state."}, "notes": ["A learned potential took the relaxation's first steps, and DFT finished it. No distortion of lower symmetry was looked for, except any that an order of spins or orbitals brings, so the crystal may be unstable against one.", "The hull is built from a list of measured and predicted phases of these elements, in the same method. Most of those were relaxed by a learned potential and then loosely by DFT, which in a few left the potential's cell as it was.", "In our tests the cohesive energies of 22 transition metals missed by 0.4 eV per atom on average, and a compound carries its elements' errors in proportion.", "The states at the Fermi level are averaged over about 0.1 eV.", "The formation energy is relative to ω-Ti (lower in r²SCAN than its usual form), bcc V, bcc Mo and fcc Rh.", "Our list of phases has no other structure of this formula, so none was compared."], "values": {"formation_energy_eV_per_atom": -0.425, "energy_above_hull_meV_per_atom": 66, "cohesive_energy_eV_per_atom": 5.53, "band_gap_eV": 0.0, "states_at_fermi_level_per_eV_per_atom": 0.39, "unenhanced_sommerfeld_coefficient_mJ_per_K2_per_mol_of_atoms": 0.92, "density_g_per_cm3": 8.5, "volume_Å3_per_atom": 14.54, "magnetic_order": "none", "dimensions_of_bonding": 3, "is_polar": true, "nearest_neighbours_Å": {"V–Mo": 2.58, "Ti–Rh": 2.67}, "neighbours": {"Ti": "4 Rh at 2.67 Å, 4 Mo at 2.70 Å, 2 V at 3.00 and 3.15 Å and 4 Ti at 3.07 Å", "V": "4 Mo at 2.58 Å, 4 Rh at 2.70 Å, 2 Ti at 3.00 and 3.15 Å and 4 V at 3.07 Å", "Mo": "4 V at 2.58 Å, 4 Ti at 2.70 Å, 2 Rh at 3.00 and 3.15 Å and 4 Mo at 3.07 Å", "Rh": "4 Ti at 2.67 Å, 4 V at 2.70 Å, 2 Mo at 3.00 and 3.15 Å and 4 Rh at 3.07 Å"}, "lowest_mixture_of_other_formulas": [{"formula": "V6Mo5Rh", "space_group": "Immm", "share_of_atoms": 0.474, "formation_energy_eV_per_atom": -0.216, "structure_is_from": "Alexandria"}, {"formula": "Ti4MoRh3", "space_group": "I4/mmm", "share_of_atoms": 0.421, "formation_energy_eV_per_atom": -0.732, "structure_is_by_analogy": true}, {"formula": "Ti9Rh11", "space_group": "I4/m", "share_of_atoms": 0.088, "formation_energy_eV_per_atom": -0.842, "structure_is_from": "our own calculations"}, {"formula": "V3Rh", "space_group": "Pm-3n", "share_of_atoms": 0.018, "formation_energy_eV_per_atom": -0.365, "structure_is_from": "the Materials Project"}], "energy_above_that_mixture_meV_per_atom": 66}, "structure": {"cell": {"a": 3.075, "c": 6.151}, "sites": [["Ti", "1a", 0, 0, 0], ["V", "1a", 0, 0, 0.488], ["Mo", "1b", 0.5, 0.5, 0.2608], ["Rh", "1b", 0.5, 0.5, 0.7485]], "relaxed_in": "r²SCAN", "before_relaxation": {"source": "a calculated one from the Alexandria database", "space_group": "P4mm", "cell": {"a": 3.094, "c": 6.179}, "sites": [["Ti", "1a", 0, 0, 0], ["V", "1a", 0, 0, 0.4866], ["Mo", "1b", 0.5, 0.5, 0.259], ["Rh", "1b", 0.5, 0.5, 0.7481]]}}, "notes_on_the_results": {"notes": ["No lower state came from starting with parallel or opposed spins."]}, "run_times": {"relaxation_and_ground_state": ["The learned potential PET-OMat, first guess at the structure, which DFT may not use (4 atoms): 10 s on 4 vCPUs (AMD EPYC).", "r²SCAN single point, 9 runs: from 8 s (4 atoms, 512 k-points, light settings) to 29 s (8 atoms, 256 k-points, spin-polarised, light settings) on 4 vCPUs (Intel Xeon), summing to 2.5 min.", "r²SCAN relaxation (4 atoms, 648 k-points, 6 steps): 29 s on 4 vCPUs (Intel Xeon).", "r²SCAN relaxation (4 atoms, 3,584 k-points, 6 steps): 10 s on 16 vCPUs (AMD EPYC).", "r²SCAN single point with band energies (4 atoms, 810 k-points, bands at 325 k-points): 19 s on 4 vCPUs (Intel Xeon).", "Together these used 17 vCPU-minutes."]}}